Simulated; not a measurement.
{"property": "capture of carriers at a defect's level", "host": "monoclinic HfO₂", "formula": "HfO2", "space_group": "P2_1/c", "defect": "Ba on a site of Hf next to Ca on a site of Hf", "symbol": "Ba_Hf–Ca_Hf", "level": "(-2/-3)", "method": "Every value is calculated by DFT, and not measured, in our plane-wave PAW DFT code. Each is under its method's name: the screened hybrid HSE06; DD-r²SCAN, which is r²SCAN with a share of 1/ε∞ = 0.22 of unscreened exact exchange; the middle-range hybrid HISS; or plain r²SCAN, whose gap is too narrow. The cell has 144 sites, on r²SCAN's lattice, with one mean-value k-point and smooth cutoffs centred on 510 eV (HSE06 and HISS) and 540 eV (DD-r²SCAN and r²SCAN). Each charge's start came from a search of many sites, shapes and spins in r²SCAN and HSE06, on an earlier build. HSE06 relaxed those starts. To find two states that a downhill path joins, one charge's structure is then given the other charge and relaxed. Each method relaxed both states at those spins, and followed each along the line through the minima, with closed shells kept unpolarised. Lower electronic states were searched for at both minima's structures, and not at the other points. The points take a looser SCF tolerance than the default, which moved a test's energy by under 0.2 meV. Where the carrier leaves its orbital on the defect, the difference of the two curves is extended as a straight line. Levels have Kumagai and Oba's correction (Phys. Rev. B 89, 195205), and count from that method's own band edges. The ions beyond the cell are added, as a second vibration that a point charge displaces, to the relaxation energies, Huang–Rhys factors, light, barriers and cross-sections. Cross-sections follow Alkauskas, Yan and Van de Walle (Phys. Rev. B 90, 075202), on each method's anharmonic curves. All take HSE06's electron–phonon coupling with the bands within 26 meV of the edge, uncorrected for the cell's charge, and a point charge's Sommerfeld factor at HSE06's harmonic mean mass. That analysis is by our own code. There is no spin–orbit coupling, dispersion term, vibrational entropy or narrowing of the gap by vibrations.", "lab_check": {"result": "This kind missed most of the marks that were set before it was compared with measurements. Only its levels passed. The figures are HSE06's, mostly for Si, Ge and GaN, and no gate oxide or silicon nitride was checked.", "levels": "Passed in HSE06 and DD-r²SCAN, and missed in the other two. 55 of 57 were found, and missed by 0.13 eV on average (10% of the gap), and by up to 0.67. DD-r²SCAN's missed by 0.13, HISS's by 0.18 and r²SCAN's by 0.28. Differences within a host missed by 0.14 eV, which is 90% of their mean size, though those over 0.2 eV had the right sign in 93% of pairs. The only three in oxides (Ga₂O₃ and ZnO) were all about 0.4 eV too shallow (34 to 71% of their depth). HSE06's gaps of GaN and AlN are 8% too narrow, and the other hybrids' 5 to 16% too wide. Oxides' gaps may be further off.", "relaxation_energies": "Missed. 20 were too large by 0.17 eV on average (53% of the measured mean), as an offset and not a factor, and the other hybrids' were larger still. In GaN about 0.07 eV of that comes from how the measured ones are defined. Changes within a host were good to 28%, and those over 0.1 eV had the right sign in 96% of pairs. Ten phonon energies were 37% too low, largely as they leave out the ions beyond the cell.", "light": "Missed. All 16 energies were too low, by 0.45 eV on average (17%; DD-r²SCAN's missed by 12% and HISS's by 11%) and by up to 1.3 in ZnO, though changes over 0.2 eV within a host all had the right sign. Ten widths in GaN were within 11% on average, but their order was unreliable.", "cross_sections": "Missed badly. 30 of 44 got a value. The 16 that release under three times their relaxation energy were off by a median factor of 10, and by up to 10⁵. The other 14 were off by a median factor of about 6,000, and by up to 10¹⁰ or more, nearly all too low, as were all 7 at attractive centres.", "barriers": "Missed. The cross-sections' own had a value for only 11, which missed by 0.02 eV on average, or as much as their size. Of the 16 classical barriers on the curves, 8 were under 0.1 eV, and the rest were 0.12 to 2.3 eV. So a high barrier or a small cross-section here doesn't show that the real capture is slow."}, "known_error": "A random sample, of 69 levels of 25 defects, was repeated in HSE06 in a cell about twice as large, at one k-point. In gaps over 2 eV the levels moved by 0.3% of the gap on average, the relaxation energies by 1.5% of their mean and the barriers by 5% of theirs. In narrower gaps those were 1.3%, 7% and 27%, the last mostly in a few cases. Cross-sections typically moved under twofold, but at worst by over 10⁵ (in Ge). By the later, fuller set of those repeats, about one in nine distances between the minima, and one in seven Huang–Rhys factors, moved by 10% or more. Searching 26 crossings in all coordinates changed their barriers by about 20% of their mean, and lowered 5 by over 0.1 eV. In a small cell, VASP's HSE06 repeated 172 sums of the two relaxation energies to 0.3% of their mean in the wider gaps, and to 0.5% in the narrower. In one more it ended in another electronic state, and was 55% higher. A barrier that rests on an extended curve is rough. Searching 61 defects again, with three times the random moves, found a lower state at 7 of their 183 stable charges (4%).", "definitions": "Q is the mass-weighted distance along the straight line from the higher charge's minimum (x = 0) to the lower's (x = 1). A charge's relaxation energy is its energy at the other's structure above its own minimum. Its phonon energy is from the cell's curvature along Q about that minimum, and its Huang–Rhys factor counts the phonons in its relaxation. A barrier on the curves is the least classical energy at which the two states meet, with the carrier at its band's edge. Tunnelling or a crossing off the line can make a real activation energy far lower, and a repulsive centre's field adds to it. Marcus's is (released − λ)²/4λ, for the mean relaxation energy λ, where the two are within twofold. A capture is inverted if it releases more than the final charge's relaxation energy. Light's energies are vertical ones, between the level and that band's edge. They're given where they lie in the gap and both charges keep the carrier on the defect, and don't show that it glows. A width is at half height, for a Gaussian. It takes one vibration along the line for all those in the cell, and so is narrower than they would give wherever soft and stiff ones both take part. A cross-section is for direct capture by many phonons alone, into one final structure, and is the coefficient over √(3kT/m), with the density-of-states mass. It leaves out capture through excited or hydrogen-like states, other vibrations, Auger capture and light, so a real one can be far larger. The carrier is taken to be in its band, though many oxides trap holes by themselves. A host's atom between the sites, with an empty site beside it, has sometimes just swung aside by about 1 Å, with its bonds whole. A small v is a vacancy.", "notes_with_values_in_HSE06_unless_they_name_another_method": ["In this host HSE06 traps a hole with no defect, about 0.11 eV from its band's edge. So a defect binds one only by as much as its level is deeper than that.", "Some of these results are doubtful; see the notes after them."], "band_gap_eV": {"HSE06": 5.72, "DD-r²SCAN": 6.58, "HISS": 6.58, "r²SCAN": 4.59}, "level_above_valence_band_eV": {"HSE06": 5.43, "DD-r²SCAN": 5.84, "HISS": 6.1, "r²SCAN": 4.59}, "distance_between_the_minima_u½Å": {"HSE06": 3.49, "DD-r²SCAN": 3.48, "HISS": 3.48, "r²SCAN": 3.21}, "longest_move_of_an_atom_Å": {"HSE06": 0.35, "DD-r²SCAN": 0.33, "HISS": 0.35, "r²SCAN": 0.26}, "part_of_each_relaxation_energy_from_ions_beyond_the_cell_eV": 0.28, "states": [{"charge": -2, "net_spin_μB": 0, "structure_in_HSE06": "One O lies between the sites, with 1 O at 1.45 Å, 2 Hf at 2.12 to 2.85 Å, 1 Ca at 2.26 Å and 1 Ba at 2.48 Å. One Ca lies on a 7-fold site of Hf, with 7 O at 2.20 to 2.40 Å. One Ba lies 0.44 Å from a 7-fold site of Hf, with 8 O at 2.37 to 3.35 Å. A 3-fold site of O is empty, 1.90 Å from the O, 2.22 Å from the Ca and 1.62 Å from the Ba.", "relaxation_energy_eV": {"HSE06": 1.08, "DD-r²SCAN": 1.11, "HISS": 1.15, "r²SCAN": 1.0}, "phonon_energy_meV": {"HSE06": 24, "DD-r²SCAN": 25, "HISS": 26, "r²SCAN": 25}, "Huang_Rhys_factor": {"HSE06": 36.0, "DD-r²SCAN": 37.0, "HISS": 37.0, "r²SCAN": 33.0}}, {"charge": -3, "net_spin_μB": 1, "structure_in_HSE06": "One Ca lies on a 7-fold site of Hf, with 7 O at 2.22 to 2.42 Å. One Ba lies 0.43 Å from a 7-fold site of Hf, with 7 O at 2.37 to 2.71 Å. One O lies 0.89 Å from a 3-fold site of O, with 1 O at 1.45 Å, 2 Hf at 2.13 to 2.46 Å, 1 Ca at 2.32 Å and 1 Ba at 2.58 Å. A 3-fold site of O is empty, 2.11 Å from the Ca, 1.65 Å from the Ba and 2.14 Å from the O.", "relaxation_is_a_rough_one_from_an_extended_curve_in": "HSE06 and r²SCAN", "relaxation_energy_eV": {"HSE06": 0.98, "DD-r²SCAN": 1.04, "HISS": 1.05, "r²SCAN": 0.89}, "phonon_energy_meV": {"HSE06": 24, "DD-r²SCAN": 25, "HISS": 25, "r²SCAN": 25}, "Huang_Rhys_factor": {"HSE06": 33.0, "DD-r²SCAN": 34.0, "HISS": 34.0, "r²SCAN": 28.0}}], "electron_capture": {"reaction": "Ba_Hf–Ca_Hf(-2) + e⁻ → Ba_Hf–Ca_Hf(-3)", "centre": "repulsive", "energy_released_eV": {"HSE06": 0.29, "DD-r²SCAN": 0.74, "HISS": 0.48, "r²SCAN": 0.0}, "barrier_on_the_curves_eV": {"DD-r²SCAN": 0.02, "HISS": 0.09}, "Marcus's_barrier_eV": {"HSE06": 0.13, "DD-r²SCAN": 0.03, "HISS": 0.09, "r²SCAN": 0.24}, "absorbed_light_that_frees_the_carrier_eV": {"HSE06": 1.37, "DD-r²SCAN": 1.85, "HISS": 1.62, "r²SCAN": 1.0}, "direct_multiphonon_cross_section_at_300_K_cm²": {"HSE06": 3.1e-21, "DD-r²SCAN": 2.5e-19, "HISS": 2e-20, "r²SCAN": 2.1e-23}, "its_range_among_the_hybrids_in_decades": 1.9, "in_HSE06": {"coupling_eV_per_u½Å": 0.011, "coupling_taken_at": "Ba_Hf–Ca_Hf(-3)", "Sommerfeld_factor_at_300_K": 0.00016, "coefficient_at_300_K_cm³_per_s": 2.9e-14, "cross_section_cm²": {"150 K": 1.7e-23, "450 K": 3.4e-20}, "its_activation_energy_near_300_K_eV": 0.17}}, "hole_capture": {"reaction": "Ba_Hf–Ca_Hf(-3) + h⁺ → Ba_Hf–Ca_Hf(-2)", "centre": "attractive", "energy_released_eV": {"HSE06": 5.43, "DD-r²SCAN": 5.84, "HISS": 6.1, "r²SCAN": 4.59}, "barrier_on_the_curves_eV": {"HSE06": "over 2.5", "DD-r²SCAN": "over 2.5", "HISS": "over 2.5", "r²SCAN": "over 2.5"}, "Marcus's_barrier_eV": {"HSE06": "over 2.5", "DD-r²SCAN": "over 2.5", "HISS": "over 2.5", "r²SCAN": "over 2.5"}, "emitted_light_eV": {"HSE06": 4.35, "DD-r²SCAN": 4.73, "HISS": 4.95, "r²SCAN": 3.58}, "its_width_at_0_K_eV": {"HSE06": 0.48, "DD-r²SCAN": 0.48, "HISS": 0.49, "r²SCAN": 0.48}, "doubts_on_the_cross_section": "In HSE06 the capture releases over three times its relaxation energy, where one vibration gives far too little, and other routes usually take over. An attractive centre often captures much faster through its hydrogen-like states.", "direct_multiphonon_cross_section_at_300_K_cm²": {"HSE06": "under 1e-24", "DD-r²SCAN": "under 1e-24", "HISS": "under 1e-24", "r²SCAN": "under 1e-24"}, "in_HSE06": {"coupling_eV_per_u½Å": 0.0097, "coupling_taken_at": "Ba_Hf–Ca_Hf(-3)", "Sommerfeld_factor_at_300_K": 45.0}}, "agreement_between_methods": {"the_level_lies": {"in the gap's upper half": "HSE06, DD-r²SCAN and HISS", "outside the gap": "r²SCAN"}, "the_lower_barrier_on_the_curves_is": {"the electron's": "HSE06, DD-r²SCAN, HISS and r²SCAN"}, "the_electron's_capture_is": {"not inverted": "HSE06, DD-r²SCAN, HISS and r²SCAN"}, "the_hole's_capture_is": {"inverted": "HSE06, DD-r²SCAN, HISS and r²SCAN"}, "range_of_λ_among_the_hybrids_as_percent_of_its_mean": 6}, "atoms_in_HSE06": {"orbital_that_takes_the_carrier": "By Löwdin's projections at x = 0.5 and one k-point, which can make like atoms differ, it has 53% on Hf2 (mostly d), 16% on Ba1 (mostly d) and 6% on Ca1 (mostly s), and 6% on the half of the atoms that is furthest from the defect.", "bonds_and_near_distances_that_change_most_Å_from_-2_to_-3": ["Hf3–O1 2.851 → 2.457", "O11–Ba1 3.351 → 3.467", "O12–Hf5 2.340 → 2.231", "Hf4–O6 2.201 → 2.100", "O1–Ba1 2.476 → 2.576", "Hf2–O13 2.010 → 2.102"], "columns": "atom | place at x = 0, in Å from the defect's middle | move to x = 1, in Å | moments at x = 0 and 1, in μB | Bader charges likewise", "nearest_atoms": ["O1 | -0.27 0.23 1.16 | 0.17 -0.18 0.25 | 0.00 0.01 | -0.74 -0.77", "Ca1 | -1.21 -1.47 0.00 | 0.02 0.10 -0.07 | 0.00 0.11 | 1.57 1.55", "Ba1 | 1.44 1.01 -0.46 | 0.01 0.00 0.05 | 0.00 0.20 | 1.56 1.44", "O2 | -0.47 -0.82 2.13 | -0.14 -0.19 0.12 | 0.00 0.00 | -0.75 -0.73", "Hf1 | -1.61 0.93 2.63 | 0.01 -0.01 0.01 | 0.00 0.00 | 2.75 2.75", "O3 | -1.89 -2.88 -1.53 | 0.01 0.02 -0.01 | 0.00 0.00 | -1.41 -1.41", "O4 | 0.84 -2.25 0.25 | -0.03 0.00 0.00 | 0.00 0.00 | -1.38 -1.38", "O5 | -2.34 -2.96 1.23 | 0.02 0.01 -0.03 | 0.00 0.00 | -1.40 -1.40", "O6 | -2.15 -0.17 -1.68 | -0.20 -0.02 -0.06 | 0.00 0.04 | -1.43 -1.44", "O7 | 0.57 3.08 0.31 | 0.00 0.01 0.00 | 0.00 0.00 | -1.34 -1.34", "O8 | -2.86 -0.10 1.09 | 0.05 0.02 -0.01 | 0.00 0.00 | -1.40 -1.41", "Hf2 | -0.81 0.97 -2.85 | 0.04 -0.08 0.08 | 0.00 0.44 | 2.69 2.26", "O9 | 2.62 -0.36 1.17 | 0.04 -0.01 0.02 | 0.00 0.00 | -1.39 -1.38", "O10 | 0.90 1.97 -2.68 | 0.03 -0.01 0.03 | 0.00 0.01 | -1.36 -1.36", "O11 | 0.43 -0.66 -3.19 | 0.01 -0.03 -0.07 | 0.00 0.01 | -1.39 -1.39", "Hf3 | 1.47 -1.79 2.19 | -0.07 0.04 -0.02 | 0.00 0.00 | 2.75 2.75", "O12 | -1.69 2.40 -1.43 | -0.09 0.06 -0.01 | 0.00 0.03 | -1.42 -1.43", "Hf4 | -2.91 -1.73 -3.03 | -0.02 0.01 -0.02 | 0.00 0.01 | 2.76 2.75", "O13 | -1.42 2.38 -4.13 | 0.01 0.00 0.04 | 0.00 0.01 | -1.39 -1.41", "Hf5 | -2.95 3.50 -3.07 | 0.02 -0.02 0.01 | 0.00 0.01 | 2.76 2.75"]}, "curves_in_HSE06": {"columns": "x | Q in u½Å | the cell's energy in eV above its own minimum, of Ba_Hf–Ca_Hf(-2) | of Ba_Hf–Ca_Hf(-3). Brackets mark a point that the curve leaves out, as one charge's electrons are changing their state there or before it, and a dash one that wasn't obtained.", "points": ["-1.57 | -5.49 | 2.611 | –", "-1.18 | -4.13 | 1.415 | –", "-0.80 | -2.79 | 0.619 | –", "-0.41 | -1.44 | 0.156 | (0.900)", "0.00 | 0.00 | 0.000 | (0.672)", "0.25 | 0.87 | 0.053 | 0.400", "0.50 | 1.75 | 0.204 | 0.187", "0.75 | 2.62 | 0.450 | 0.049", "1.00 | 3.49 | 0.792 | 0.000", "1.43 | 4.98 | 1.628 | 0.172", "1.78 | 6.22 | 2.629 | 0.642", "2.11 | 7.36 | 3.901 | 1.445", "2.42 | 8.44 | 5.526 | 2.650"]}, "host_crystal": {"primitive_cell_Å": ["5.1136 0.0000 -0.0068", "0.0000 5.1816 0.0000", "-0.8647 0.0000 5.2237"], "supercell_matrix": [[-1, 2, -1], [1, 2, 1], [2, -1, -1]], "nearest_image_Å": 12.4, "means_over_directions_in_r²SCAN": {"optical_permittivity": 4.55, "static_permittivity": 17.6, "mean_longitudinal_optical_phonon_meV": 83}, "masses_of_one_band_and_valley_in_HSE06": {"electron": {"density_of_states": 1.6, "harmonic_mean": 1.3}, "hole": {"density_of_states": 3.1, "harmonic_mean": 2.7}}}, "notes_on_the_results": {"notes_with_values_in_HSE06_unless_they_name_another_method": ["This Ba_Hf–Ca_Hf(-3) lies 3.04 eV above the lowest that was found at that charge, and so is metastable. The level between the two charges' lowest states is at 2.39 eV from the valence band's edge.", "Ba_Hf–Ca_Hf(-3) is never the lowest charge (a negative U), by at least 0.02 eV: -2 and -4 are equal at 2.37 eV from the valence band's edge.", "In r²SCAN the level lies outside the gap, so one of the two charges would give up its carrier to a band."]}, "run_times": ["HSE06 relaxation and search for lower electronic states in our DFT code, 4 runs (144 atoms): 37 to 49 s each on one H100.", "HSE06 in our DFT code: both charges' relaxations, the points of both curves, and the searches for lower electronic states (144 atoms): 221 s on one H100.", "HSE06 relaxation of the perfect supercell, and band edges in the primitive cell, in our DFT code (144 atoms): 19 s on one H200.", "HSE06 electron–phonon couplings with the band edges in our DFT code (144 atoms): 166 s on one H100.", "DD-r²SCAN in our DFT code: both charges' relaxations, the points of both curves, and the searches for lower electronic states (144 atoms): 326 s on one H100.", "DD-r²SCAN relaxation of the perfect supercell, and band edges in the primitive cell, in our DFT code (144 atoms): 17 s on one H200.", "HISS in our DFT code: both charges' relaxations, the points of both curves, and the searches for lower electronic states (144 atoms): 347 s on one H100.", "HISS relaxation of the perfect supercell, and band edges in the primitive cell, in our DFT code (144 atoms): 49 s on one H200.", "r²SCAN in our DFT code: both charges' relaxations, the points of both curves, and the searches for lower electronic states (144 atoms): 1,416 s on 32 vCPUs (AMD EPYC 9755).", "r²SCAN relaxation of the perfect supercell, and band edges in the primitive cell, in our DFT code (144 atoms): 20 s on 32 vCPUs (AMD EPYC)."]}